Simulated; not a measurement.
{"formula": "Ta4Mo3Rh", "space_group": "Pmmm", "property": "electric field gradients and quadrupole couplings", "method": {"name": "r²SCAN", "program": "dft", "known_error": "In our tests on 74 crystals, 83 quadrupole couplings of various elements lay typically 10% from the measured ones, and within 25% four times in five, though small ones can be far off."}, "notes": ["The gradients are for atoms at rest. Vzz is the tensor's principal value of largest size. A coupling is the size of eQVzz/h, for the isotope's tabulated quadrupole moment Q (Stone, IAEA, INDC(NDS)-0833, 2021). A site's number counts its element's sites in the structure's order.", "Spin–orbit coupling is left out, which can move the gradients at and beside Ta. In our tests it moved some heavy elements' by next to nothing, and Bi's in Bi₂Se₃ by over half."], "caution": "Some of these results are doubtful; see the notes after them.", "values": {"sites": {"Ta1": {"Vzz_1e21_V_per_m2": 3.68, "asymmetry": 0.78, "isotope": "181Ta", "quadrupole_coupling_size_MHz": 282, "highest_NQR_line_MHz": 56.6}, "Ta2": {"Vzz_1e21_V_per_m2": 8.93, "asymmetry": 0.33, "isotope": "181Ta", "quadrupole_coupling_size_MHz": 685, "highest_NQR_line_MHz": 145}, "Ta3": {"Vzz_1e21_V_per_m2": 3.69, "asymmetry": 0.55, "isotope": "181Ta", "quadrupole_coupling_size_MHz": 283, "highest_NQR_line_MHz": 58.7}, "Mo1": {"Vzz_1e21_V_per_m2": 1.09, "asymmetry": 0.07, "Vzz_axis": "along b", "isotope": "95Mo", "quadrupole_coupling_size_MHz": 0.578, "highest_NQR_line_MHz": 0.173}, "Mo2": {"Vzz_1e21_V_per_m2": -4.7, "asymmetry": 0.33, "Vzz_axis": "along a", "isotope": "95Mo", "quadrupole_coupling_size_MHz": 2.5, "highest_NQR_line_MHz": 0.734}, "Rh": {"Vzz_1e21_V_per_m2": 8.75, "asymmetry": 0.24}}}, "structure": {"cell": {"a": 3.215, "b": 4.531, "c": 9.023}, "sites": [["Ta", "1a", 0, 0, 0], ["Ta", "1c", 0, 0, 0.5], ["Ta", "2r", 0, 0.5, 0.2482], ["Mo", "1f", 0.5, 0.5, 0], ["Mo", "2s", 0.5, 0, 0.256], ["Rh", "1h", 0.5, 0.5, 0.5]], "relaxed_in": "r²SCAN", "starting_structure": "a calculated one from the Alexandria database"}, "ground_state": {"method": "r²SCAN", "program": "dft", "energy_above_hull_meV_per_atom": 10, "magnetic_order": "none"}, "notes_on_the_results": {"notes": ["At Mo2, a coarser mesh of k-points changes the gradient by 5%.", "By Löwdin's projections, Mo1's d orbitals hold 5.43 electrons, and dxy + dx²−y² − (dxz + dyz)/2 − dz² is +0.03, with z along the axis of Vzz; Mo2's d orbitals hold 5.47 electrons, and dxy + dx²−y² − (dxz + dyz)/2 − dz² is −0.01, with z along the axis of Vzz. These counts move charge from anions to cations, so they compare only between sites with like neighbours, and to about 0.03 electron. A positive imbalance makes Vzz more positive, but uneven p orbitals, which aren't counted, often outweigh it.", "At Ta1, Ta2, Ta3 and Rh, a coarser mesh of k-points may change the gradient by up to a quarter, or by 0.04 × 10²¹ V/m² where it is small."]}, "run_times": {"this_property": ["r²SCAN single point with electric field gradients, 2 runs (8 atoms): 11 s (1,400 k-points) and 17 s (3,080 k-points) on 16 vCPUs (AMD EPYC).", "r²SCAN single point (8 atoms, 640 k-points): 36 s on 4 vCPUs (AMD EPYC).", "Together these used 9.9 vCPU-minutes."]}}